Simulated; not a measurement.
{"formula": "AgZnPO4", "space_group": "P2_1", "property": "point defect", "of": {"defect": "N on O's site", "site": ["O", "2a", 0.2301, 0.1745, 0.6821]}, "method": {"name": "HSE06 supercell at one k-point, with the atoms held where r²SCAN left them after a search in PBEsol, and corrected for its size", "program": "VASP 6.6.1, with our DFT code for the band gap and the permittivities, and pydefect 0.10.1 for the correction", "known_error": "Only two deep acceptors' levels were checked, which were 0.06 and 0.13 eV deeper than measured; it binds localised holes less deeply than our study in r²SCAN, by up to 2 eV in the widest gaps."}, "notes": ["Only the nearest neighbours are listed, so longer bonds may be left out.", "The remaining notes are on the crystal's structure and ground state.", "r²SCAN puts Cu's and Ag's filled d levels too high, so such a compound's gap is typically 0.8 to 1.5 eV too narrow, and can close."], "caution": "Some of these results are doubtful; see the notes after them.", "structure": {"cell": {"a": 5.009, "b": 8.322, "c": 8.889, "beta": 90.42}, "sites": [["Ag", "2a", 0.0392, 0, -0.0018], ["Ag", "2a", 0.459, 0.0055, 0.5073], ["Zn", "2a", 0.0555, 0.6927, 0.6689], ["Zn", "2a", 0.4785, 0.6879, 0.171], ["P", "2a", 0.0211, 0.3098, 0.6652], ["P", "2a", 0.4368, 0.2979, 0.1655], ["O", "2a", 0.1574, 0.7789, 0.474], ["O", "2a", 0.1641, 0.8195, 0.1967], ["O", "2a", 0.1734, 0.4703, 0.6519], ["O", "2a", 0.2301, 0.1745, 0.6821], ["O", "2a", 0.2565, 0.798, 0.8266], ["O", "2a", 0.3243, 0.2101, 0.3039], ["O", "2a", 0.3289, 0.4717, 0.163], ["O", "2a", 0.3403, 0.2139, 0.0199]], "relaxed_in": "r²SCAN", "starting_structure": "a calculated one from the Alexandria database"}, "values": {"host_band_gap_eV": 3.89, "stable_charges": [0, -1], "further_charges_may_be_stable": true, "transition_levels": [{"charges": "0/-1", "above_valence_band_eV": 2.12, "below_conduction_band_eV": 1.77}]}, "ground_state": {"method": "r²SCAN", "program": "our DFT code", "energy_above_hull_meV_per_atom": 9, "magnetic_order": "none"}, "notes_on_the_results": {"notes": ["Charges from +1 to −1 were calculated, in a supercell of 56 atoms whose images lie 9.7 Å apart. There, at one mean-value k-point, away from Γ, VASP relaxed 13 defect structures with PBEsol, and then, with r²SCAN, the best at each charge that the defect held. A relaxation stops, often at its first step in the second functional, once it is predicted to gain under 4 meV more in the first or 8 meV in the second, and that gain is counted. One that runs out of steps may have up to 50 meV left. The size correction (after Kumagai and Oba) uses a static permittivity of 8.0 to 8.6 by axis. Of three sites it is on the one that is lowest at a charge of −1, by 0.02 and 0.07 eV in PBEsol. Its other charges were started only there, and on another site its levels may differ. Of the eight sites that O has, only three were calculated.", "VASP then ran HSE06 on three of the defect's structures and on the perfect cell, with the atoms held. Those are the states that were stable in r²SCAN or might become so, and the hybrid hasn't tested any other charge. The valence-band top is the perfect cell's highest level, moved by r²SCAN's step from its k-point to the true top, and the gap of 3.9 eV is HSE06's by our DFT code.", "As the Fermi level rises through the gap, the defect's charge goes from 0 to −1. (0/−1) lies 2.12 eV above the valence-band top and 1.77 eV below the conduction-band bottom. No positive state was found to be stable in the gap (but no starting structure put a second hole into the first one's distortion).", "Counting from the valence-band top, the study from r²SCAN's energies, in the same gap, has (0/−1) at 2.25 eV. That study's energy at a charge of 0 isn't plain r²SCAN's, whose self-interaction tends to spread a carrier. The trapped hole's energy is taken from its orbital, as calculated in the same structure without that carrier.", "At a charge of −1, it has 1 P at 1.57 Å, 1 Zn at 1.90 Å and 1 Ag at 2.14 Å, where O had 1 P at 1.54 Å and 1 Zn at 1.95 Å. At a charge of 0, with one unpaired electron and 72% of the atoms' spin on one N, it has 1 P at 1.62 Å, 1 Zn at 1.93 Å and 1 Ag at 2.13 Å, where O had 1 P at 1.54 Å and 1 Zn at 1.95 Å.", "At a charge of 0, HSE06 leaves a force of 1.2 eV/Å, net of any in the perfect cell, on an atom, so that state might gain up to some tenths of an eV by relaxing. With self-interaction taken out, the study in r²SCAN traps a hole 2.25 eV from the valence-band top, at a charge of 0. Methods can differ by half an eV or more on such a carrier, even on one structure.", "At a charge of +1, r²SCAN's own state would be stable. It is left out, since this method can't put a further hole's energy on the same footing as the trapped first one's, so the defect may well turn positive.", "HSE06 often makes so wide a gap too narrow, by a few tenths of an eV or, in the widest, by over 2 eV, so levels may lie further from one edge or both than is given, and one just inside the true gap may be missed.", "The remaining notes are on the crystal's structure and ground state.", "The crystal lies 9 meV per atom above another structure of this formula, a measured one (COD 2228075) in space group P2_1/c."]}, "run_times": {"this_property": ["Our DFT code, r²SCAN single point (28 atoms, 24 k-points): 37 s on 4 vCPUs (Intel Xeon).", "Our DFT code, HSE06 single point with band energies (28 atoms, 45 k-points, bands at 4 k-points): 10 min on 16 vCPUs (Intel Xeon).", "Our DFT code, r²SCAN single point with band energies (28 atoms, 54 k-points, bands at 4 k-points): 16 s on 16 vCPUs (Intel Xeon).", "Our DFT code, r²SCAN DFPT Γ-point phonons, permittivity and Born charges with their ground state (28 atoms, 54 k-points, further k-points of its own for the field's response): 5.4 min on 16 vCPUs (Intel Xeon).", "pydefect, finite-size charge corrections, 22 runs: 2 to 3 s each on 4 vCPUs, summing to 51 s.", "Its runs, timed or not, include those on the perfect crystal, and the semilocal search for the defect's structures."]}}